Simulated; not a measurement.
{"film": "amorphous In–Ga–Zn oxide (In:Ga:Zn = 2:1:1)", "defect": "one H in an oxygen vacancy", "method": "Plane-wave PAW DFT in VASP 6.6.1, with the potentials In_d, Ga_d_GW, Zn, O and H, at 450 eV, in a periodic amorphous cell of about 72 metal atoms, made self-consistent at the one k-point (¼, ¼, ¼). Each run begins with a rough one in PBEsol, which in a charged cell gives a BRMIX warning, as it starts from neutral atoms. Every run is a single point at a structure that r²SCAN relaxed in our DFT code, in a cell that a learned potential had quenched. A defect's structure is a minimum from a search about one site. It needn't be the lowest there, nor its charge the stable one. The cell has one defect for about 100 O, and a uniform background cancels any charge. Its O are matched to the perfect film's by the least movement, which also names any vacant site, and a distance from the defect is from the nearest of that site and its H. r²SCAN and LAK are meta-GGAs, and HSE06 is a screened hybrid. A quadrupole coupling, as NMR sees it, is C_Q = eQV_zz/h, where V_zz is the largest principal value in size of the electric field gradient at the nucleus, with the atoms at rest and no spin. η is that tensor's asymmetry, from 0 to 1, and near 1 the sign of C_Q means little. Q is 2.85783 for ²H, −25.58 for ¹⁷O, 772 for ¹¹⁵In, 107 for ⁷¹Ga and 122 for ⁶⁷Zn, in mb (Pyykkö, Mol. Phys. 116, 1328, 2018), the last good to 8%. The cores are frozen, so their polarisation is left out. The atoms described are any H, any hydroxyl's O, the nearest metal to any H on metal and, where electrons are trapped, the nearby metal or pair of metals whose spheres gain most s electrons in r²SCAN. Beside an H, those must also match the metals that hold the electrons in our DFT code. If that leaves no O or no metal, the most changed one is added, which is that within 4 Å whose 1s level the defect moves most, up or down. In, Ga and Zn count as bonded to O within 2.65, 2.35 and 2.5 Å, and to H within 2.45, 2.2 and 2.25, and H to O within 1.3.", "film's_making": "The film is modelled by 8 cubic, periodic and stoichiometric cells of 171 atoms, with no surface and no hydrogen of their own. A learned potential cooled each from a melt, at 10 K/ps from 1,900 to 700 K, at no pressure. r²SCAN relaxed the cells to zero pressure, though a cube keeps a shear stress of about 1 GPa, and aged them: it put a vacancy (neutral, and +2) or a proton at each O, or a hydride beside each metal atom, relaxed, undid that and relaxed again, and kept any form that was over 0.04 eV lower with no O–O or metal–metal bond. A wider search can still find lower ones. A sputtered or ALD film isn't made so, and its structure may differ.", "known_errors": "Against PySCF's r²SCAN with all electrons in 11 small molecules, the gradients at In, Ga and Zn were on average 10 to 12% too small with the usual potentials, and 2 to 4% with semicore ones, which free the next s and p shells. With either they were about 4% too small at O, and 3% too large at H. In four cells of amorphous InGaZnO₄, semicore potentials raised In's by 10%, Ga's by 9% and Zn's by 4%. No value here is corrected for that. In five defects' cells with the usual potentials, a cutoff of 600 eV or four k-points moved an element's in r²SCAN by under 1% on average. No larger cell was tried, and no second code has repeated a film.", "lab_check": "Against seven measured couplings of Zn, Ga and O in crystalline oxides and hydroxides, r²SCAN's median miss was 20%, which misses our bar of 15%, LAK's 20% and HSE06's 18%. r²SCAN's were 20 to 26% too small at three Ga, 43% at the one Zn, and up to 17% too large at three O. With semicore potentials, which we tried afterwards, its median miss was 18%. We found none at In or H, or in a film.", "series": "Quadrupole couplings: single H atoms in oxygen vacancies in amorphous In–Ga–Zn oxide (In:Ga:Zn = 2:1:1)", "cell": {"name": "cell 6, site 131", "atoms_with_no_defect": "In36 Ga18 Zn18 O99", "side_Å": 13.0, "film's_density_g/cm³": 6.1}, "charge": "−1", "hydrogen_is": "H on metal", "metals_about_the_vacant_site_in_the_perfect_film": "In3", "atoms_within_4_Å_of_the_defect_or_described_below,_by_their_numbers_in_this_cell,_xyz_in_Å": "the vacant site: 1.38 -0.58 -2.13; H 170: 0.00 0.00 0.00; In 25: -0.09 -1.24 -2.69; In 31: 1.51 -0.92 0.14; In 18: 1.42 1.20 -2.62; O 142: 2.54 0.97 -0.74; O 105: -1.38 -0.18 2.04; O 150: -0.33 -2.36 -0.74; O 117: 1.28 -3.05 -2.70; In 28: -1.55 -1.90 0.88; O 124: 0.24 2.52 -1.04; O 78: 1.85 -0.25 2.08; In 12: -1.34 2.47 0.37; O 145: 3.44 -1.67 -0.34; O 87: 0.16 2.32 1.86; In 16: 3.20 -3.04 -1.88; In 14: 1.73 2.54 0.50; O 141: 2.91 1.03 -4.32; O 121: 3.46 -2.34 -3.97; O 158: -0.39 1.68 -3.75; In 23: 0.21 0.70 3.23; Ga 53: 1.66 -2.85 -4.58; O 131: -2.40 1.91 -1.41; O 157: -0.25 -2.23 -4.70; O 82: 1.29 -2.90 1.43; O 143: -3.44 -0.77 0.49; Ga 40: -3.11 0.42 1.97; O 119: -2.24 -1.33 -2.71; In 11: 4.50 -0.40 -4.26; In 27: -3.49 0.08 -1.60; In 0: 4.57 0.82 -0.49; O 97: 2.18 3.18 -2.73", "about_this_form": ["In r²SCAN this form's highest filled level lies over the conduction edge or within 0.3 eV of it, so in a larger cell the band may take its electrons.", "Its H is bonded as at charge +1, and metals nearby trap the two further electrons. Except in Ga-rich films with no In, such forms nearly always lie over their site's form at +1 in HSE06, even with the Fermi level at the conduction edge."], "nuclei": [{"nucleus": "²H of atom 170", "is": "an H on metal", "neighbours_(and_how_many_O_each_metal_has)": "In at 1.77 Å (5 O); nearest O at 2.47 and 2.50 Å", "C_Q_MHz": {"r²SCAN": 0.05, "LAK": 0.052, "HSE06": 0.052}, "η": {"r²SCAN": 0.16, "LAK": 0.16, "HSE06": 0.16}}, {"nucleus": "¹⁷O of atom 105", "is": "the most changed O within 4 Å", "neighbours_(and_how_many_O_each_metal_has)": "Ga at 1.83 Å (4 O), In at 2.09 Å (5 O), In at 2.18 Å (6 O)", "from_the_defect_Å": 2.47, "in_the_perfect_film": "Ga at 1.88 Å (4 O), In at 2.12 Å (5 O), In at 2.24 Å (6 O), In at 2.65 Å (6 O)", "moved_from_there_Å": 0.45, "in_the_perfect_film_in_r²SCAN": {"C_Q_MHz": 2.83, "η": 0.72}, "C_Q_MHz": {"r²SCAN": 4.85, "LAK": 4.53, "HSE06": 5.11}, "η": {"r²SCAN": 0.33, "LAK": 0.36, "HSE06": 0.29}}, {"nucleus": "¹¹⁵In of atom 31", "is": "the nearest metal to an H on metal", "neighbours": "O at 2.08, 2.13, 2.32, 2.37 and 2.49 Å; H at 1.77 Å; nearest metal In at 3.27 Å", "from_the_defect_Å": 1.77, "in_the_perfect_film": "O at 2.06, 2.12, 2.12, 2.33, 2.35 and 2.53 Å; nearest metal In at 3.20 Å", "moved_from_there_Å": 0.25, "in_the_perfect_film_in_r²SCAN": {"C_Q_MHz": -274, "η": 0.51}, "C_Q_MHz": {"r²SCAN": -361, "LAK": -358, "HSE06": -379}, "η": {"r²SCAN": 0.59, "LAK": 0.6, "HSE06": 0.58}}, {"nucleus": "¹¹⁵In of atom 25", "is": "a metal with a share of the trapped electrons", "neighbours": "O at 2.16, 2.24, 2.26 and 2.27 Å; nearest metal In at 2.87 Å", "from_the_defect_Å": 1.71, "in_the_perfect_film": "O at 2.02, 2.06, 2.12, 2.17 and 2.22 Å; nearest metal Ga at 3.00 Å", "moved_from_there_Å": 0.4, "s_electrons_gained_in_r²SCAN": 0.14, "in_the_perfect_film_in_r²SCAN": {"C_Q_MHz": 314, "η": 0.84}, "C_Q_MHz": {"r²SCAN": -258, "LAK": -276, "HSE06": -276}, "η": {"r²SCAN": 0.21, "LAK": 0.21, "HSE06": 0.21}}, {"nucleus": "¹¹⁵In of atom 18", "is": "a metal with a share of the trapped electrons", "neighbours": "O at 2.13, 2.19, 2.20, 2.27 and 2.37 Å; nearest metal In at 2.87 Å", "from_the_defect_Å": 1.84, "in_the_perfect_film": "O at 2.06, 2.07, 2.19, 2.21, 2.23 and 2.25 Å; nearest metal Ga at 3.20 Å", "moved_from_there_Å": 0.31, "s_electrons_gained_in_r²SCAN": 0.06, "in_the_perfect_film_in_r²SCAN": {"C_Q_MHz": -261, "η": 0.23}, "C_Q_MHz": {"r²SCAN": -231, "LAK": -243, "HSE06": -245}, "η": {"r²SCAN": 0.73, "LAK": 0.69, "HSE06": 0.71}}], "other_atoms_within_4_Å": {"columns": "the atom (and its neighbours), its distance from the defect in Å, C_Q in MHz in the perfect film in r²SCAN, the same here in r²SCAN, LAK and HSE06, and η here in r²SCAN", "rows": ["O 142 (In4) 2.38 -2.38 2.19 1.99 -2.29 0.95", "O 150 (In4) 2.50 -2.55 3.03 2.80 3.20 0.86", "O 117 (In3Ga) 2.54 3.53 1.91 1.78 2.13 0.70", "In 28 (5 O) 2.61 169 -243 -242 -257 0.57", "O 124 (In3) 2.73 3.42 2.65 2.49 2.85 0.21", "O 78 (In3Zn) 2.80 -3.41 -1.15 -1.05 -1.24 0.94", "In 12 (5 O, was 6 O) 2.84 256 250 249 265 0.23", "O 145 (In3) 2.93 3.60 4.14 3.89 4.35 0.33", "O 87 (In3) 2.98 3.85 4.54 4.16 4.75 0.30", "In 16 (5 O) 3.07 74 83 82 89 0.34", "In 14 (5 O) 3.11 196 185 -185 -197 1.00", "O 141 (In4) 3.11 -3.11 2.78 2.53 2.99 0.81", "O 121 (In3Ga) 3.28 -2.36 -2.15 -2.08 -2.18 0.61", "O 158 (InGa2) 3.30 3.90 4.50 4.18 4.73 0.54", "In 23 (6 O) 3.32 -244 221 218 235 0.81", "Ga 53 (5 O) 3.35 17.0 17.3 17.4 17.8 0.92", "O 131 (In2Ga) 3.38 4.95 4.93 4.54 5.21 0.77", "O 157 (In3Ga) 3.47 1.34 -1.33 -1.33 -1.33 0.15", "O 82 (In2GaZn) 3.48 -2.40 -2.58 -2.53 -2.62 0.41", "O 143 (In3Ga) 3.56 1.71 1.97 1.92 1.97 0.04", "Ga 40 (4 O) 3.70 24.3 21.7 21.7 22.5 0.56", "O 119 (In2Zn2) 3.75 1.18 0.94 0.93 1.01 0.65", "In 11 (6 O) 3.78 -128 109 108 111 0.83", "In 27 (6 O) 3.84 98 119 118 125 0.87", "In 0 (4 O) 3.85 109 146 145 152 0.50", "O 97 (In2Ga) 3.89 3.98 3.68 3.29 3.97 0.81"]}, "run_times": ["r²SCAN ground state, with core levels and field gradients, in VASP, 2 runs (171 atoms): 719 to 859 s each on 16 vCPUs (AMD EPYC).", "LAK ground state, with core levels and field gradients, in VASP (171 atoms): 672 s on 16 vCPUs (AMD EPYC).", "HSE06 ground state, with core levels and field gradients, in VASP (171 atoms): 4,277 s on 16 vCPUs (AMD EPYC)."]}